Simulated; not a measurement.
{"formula": "Sr3Pt4Ge4", "space_group": "Immm", "property": "orbital make-up of the electronic states", "method": {"name": "r²SCAN, with Löwdin's projections of the states", "program": "our DFT code", "known_error": "In our tests on 61 crystals, our DFT code and VASP agreed within 0.05 eV on a centre and 1 point on a share nine times in ten, but another choice of orbitals often changes a share by 10 to 60% of itself, and typically moves a centre by 0.1 eV, or by 0.3 for an early metal's d and 0.7 for a metal's p."}, "notes": ["Our DFT code projects the states on free atoms' orbitals, made orthogonal by Löwdin's method, and our own script averages over energy, so counts and shares are approximate.", "A shell's centre is the mean energy of the middle 80% of its filled states, over all its element's atoms, and its marks are the means around their 10% and 90% points. Its count includes its share of the bonds, so a formally empty shell has one too.", "Energies are from the Fermi level, and states are counted down to −12 eV, or −17 for Ge 4s and Ge 4p. A shell may have gaps between its marks, so its centre is a mean and needn't be a level. Weight in a distant band can pull a mark far out, and the centre too.", "Densities of states are of both spins, and are converged to about 5%, except beside narrow peaks and in dips. Those at the Fermi level are averaged over about 0.1 eV, so beside a steep edge they take in its tail.", "The rest of the states lies in shells that aren't named, such as most elements' outer s, or in no orbital, as between the atoms. Most metals' empty p shells aren't projected on, so their neighbours' counts and shares take in part of that weight.", "The empty d shell of Sr is projected on for the shares, and not for the counts.", "The d shell of Sr is wide enough to take in part of the neighbours' states, so its weight at the Fermi level can be too high.", "These states are calculated without spin–orbit coupling, which would split Pt 5d."], "values": {"filled_shells": {"Pt 5d": {"electrons_per_atom": 9.2, "centre_eV": -3.49, "lower_mark_eV": -5.2, "upper_mark_eV": -1.9}, "Ge 4s": {"electrons_per_atom": 1.5, "centre_eV": -8.94, "lower_mark_eV": -10.5, "upper_mark_eV": -2.7}, "Ge 4p": {"electrons_per_atom": 3.1, "centre_eV": -3.27, "lower_mark_eV": -6.0, "upper_mark_eV": -0.5}}, "states_at_the_fermi_level_per_eV_per_atom": 0.39, "mean_states_per_eV_per_atom_in_ranges_from_the_fermi_level": {"−1.5 to 0 eV": 0.47, "−0.3 to 0 eV": 0.38, "0 to 0.3 eV": 0.47, "0 to 1.5 eV": 0.43}, "shares_at_the_fermi_level_percent": {"Ge 4p": 41, "Pt 5d": 27, "Sr 4d": 20, "Ge 4s": 3, "the rest": 10}, "states_at_the_fermi_level_per_eV_per_atom_of_its_element": {"Sr 4d": 0.28, "Pt 5d": 0.29, "Ge 4s": 0.031, "Ge 4p": 0.44}}, "structure": {"cell": {"a": 4.341, "b": 4.462, "c": 24.833}, "sites": [["Sr", "2a", 0, 0, 0], ["Sr", "4j", 0.5, 0, 0.1461], ["Pt", "4i", 0, 0, 0.2471], ["Pt", "4j", 0.5, 0, 0.4011], ["Ge", "4i", 0, 0, 0.4503], ["Ge", "4j", 0.5, 0, 0.301]], "relaxed_in": "r²SCAN", "starting_structure": "a calculated one from the Open Quantum Materials Database"}, "ground_state": {"method": "r²SCAN", "program": "our DFT code", "energy_above_hull_meV_per_atom": 36, "magnetic_order": "none"}, "notes_on_the_results": {"notes": ["Within 1.5 eV of the Fermi level the density of states, per eV and atom and averaged over about 0.1 eV, is highest (0.63) at −0.45 eV. Within 1.5 eV of the Fermi level it is lowest (0.32) at the upper end of that range."]}, "run_times": {"this_property": ["Our DFT code, r²SCAN single point with density of states, 2 runs (11 atoms, 8×8×8 k-mesh, 15×15×15 k-mesh for the density of states): 62 to 64 s each on 16 vCPUs (AMD EPYC).", "Of these, the runs added for the analysis of the shells (methods run: r²SCAN) used 17 vCPU-minutes.", "Of these, the runs added for the analysis of the Fermi level (methods run: r²SCAN) used 17 vCPU-minutes.", "A calculation may also rest on runs that weren't added for it."]}}